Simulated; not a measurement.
{"formula": "Mg2ZnO3", "space_group": "P-3m1", "property": "point defect", "of": {"defect": "F on O's site", "site": ["O", "2d", "1/3", "2/3", 0.8283]}, "method": {"name": "HSE06 supercell at one k-point, with the atoms held where r²SCAN left them after a search in PBEsol, and corrected for its size", "program": "VASP 6.6.1, with our DFT code for the band gap and the permittivities, and pydefect 0.10.1 for the correction", "known_error": "Twenty donors' levels were 0.13 eV from measured ones on average, but the eight deeper than 0.1 eV were 0.3 off and the worst 1.2."}, "notes": ["Only the nearest neighbours are listed, so longer bonds may be left out.", "The remaining notes are on the crystal's structure and ground state.", "The gap in r²SCAN is typically 20 to 30% too narrow, by our tests."], "caution": "Some of these results are doubtful; see the notes after them.", "structure": {"cell": {"a": 2.991, "c": 7.307}, "sites": [["Mg", "2d", "1/3", "2/3", 0.3341], ["Zn", "1a", 0, 0, 0], ["O", "1b", 0, 0, 0.5], ["O", "2d", "1/3", "2/3", 0.8283]], "relaxed_in": "r²SCAN", "starting_structure": "a calculated one from the Materials Project"}, "values": {"host_band_gap_eV": 4.97, "stable_charges": null, "transition_levels": [{"charges": "+1/-1", "above_valence_band_eV": null, "below_conduction_band_eV": null}]}, "ground_state": {"method": "r²SCAN", "program": "our DFT code", "energy_above_hull_meV_per_atom": 34, "magnetic_order": "none"}, "notes_on_the_results": {"notes": ["Charges from +1 to −1 were calculated, in a supercell of 96 atoms whose images lie 10.4 Å apart. There, at one mean-value k-point, away from Γ, VASP relaxed ten defect structures with PBEsol, and then, with r²SCAN, the best at each charge that the defect held. A relaxation stops, often at its first step in the second functional, once it is predicted to gain under 4 meV more in the first or 8 meV in the second, and that gain is counted. One that runs out of steps may have up to 50 meV left. The size correction (after Kumagai and Oba) uses a static permittivity of 12.3 to 14.2 by axis. Of two sites it is on the one that is lowest at a charge of +1, by 0.17 eV in PBEsol. Its other charges were started only there, and on another site its levels may differ.", "VASP then ran HSE06 on three of the defect's structures and on the perfect cell, with the atoms held. Those are the states that were stable in r²SCAN or might become so, and the hybrid hasn't tested any other charge. The valence-band top is the perfect cell's highest level, moved by r²SCAN's step from its k-point to the true top, and the gap of 5.0 eV is HSE06's by our DFT code.", "As the Fermi level rises through the gap, the defect's charge seems to go from +1 to −1. (+1/−1) isn't settled: at a charge of 0, the search for a trapped electron found only one that has at most a quarter of its orbital on any one atom, and whose depth this method can't give. Whatever that state's energy, the charges +1 and −1 cross 4.94 eV above the valence-band top and 0.03 eV below the conduction-band bottom, so the donor level is at least that deep. The charge of −1 may not be stable at all, since the state at a charge of 0 may lie lower.", "Counting from the valence-band top, the study from r²SCAN's energies, in the same gap, has (+1/0) not settled; (0/−1) not settled. Not all of that study's levels are settled.", "At a charge of +1, it has 3 Mg at 2.09 Å and 3 Zn at 2.38 Å, where O had 3 Mg at 2.10 Å and 3 Zn at 2.13 Å. At a charge of −1, it has 3 Mg at 1.91 Å, where O had 3 Mg at 2.10 Å and 3 Zn at 2.13 Å (of which 3 Zn are now 2.54 Å away), and lies 0.7 Å off the site.", "In HSE06 some of the charge is in a band at a charge of 0, so that state is left out.", "At a charge of −1 the extra electrons spread widely from each of the search's usual starting structures that settled in PBEsol, whose conduction band lies too low. So three distorted starting structures were relaxed again at a k-point where that band lies 0.61 eV higher. The lowest structure that kept those electrons localised was relaxed in r²SCAN at the usual k-point, and kept them there too.", "These further numbers aren't settled. A state at a charge of 0 isn't counted, since some of the charge is in a band. If it is counted, then by HSE06's own states, at +1, 0 and −1, (+1/0) lies 0.25 eV inside the conduction band. The energy of an electron in a wide orbital depends on the cell. At its one k-point, the perfect crystal's lowest empty level lies 0.68 eV above the conduction-band bottom, and the electron gains up to 0.14 eV by exchange with itself.", "HSE06 often makes so wide a gap too narrow, by a few tenths of an eV or, in the widest, by over 2 eV, so levels may lie further from one edge or both than is given, and one just inside the true gap may be missed.", "The remaining notes are on the crystal's structure and ground state.", "Learned potentials relaxed some other structures of this formula and put them higher, and DFT didn't calculate them, so one may still be lower."]}, "run_times": {"this_property": ["Our DFT code, r²SCAN single point (6 atoms, 243 k-points): 3 s on 4 vCPUs (AMD EPYC 9R45).", "Our DFT code, HSE06 single point with band energies (6 atoms, 147 k-points, bands at 3 k-points): 15 s on 16 vCPUs (AMD EPYC).", "Our DFT code, r²SCAN single point with band energies (6 atoms, 400 k-points, bands at 4 k-points): 3 s on 4 vCPUs (AMD EPYC 9R45).", "Our DFT code, r²SCAN DFPT Γ-point phonons, permittivity and Born charges with their ground state (6 atoms, 243 k-points, further k-points of its own for the field's response): 12 s on 4 vCPUs (AMD EPYC 9R45).", "pydefect, finite-size charge corrections, 15 runs: 2 to 3 s each on 4 vCPUs (AMD EPYC), summing to 32 s.", "Its runs, timed or not, include those on the perfect crystal, and the semilocal search for the defect's structures."]}}